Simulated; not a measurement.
{"formula": "RbBSe3", "space_group": "P2_1/c", "property": "point defect", "of": {"defect": "Cl on Se's site", "site": ["Se", "4e", 0.0353, 0.6921, 0.8633]}, "method": {"name": "DD-RSH-CAM supercell at one k-point, with the atoms held where r²SCAN+rVV10 left them after a search in PBEsol, and corrected for its size", "program": "VASP 6.6.1, with our DFT code for the band gap and the permittivities, and pydefect 0.10.1 for the correction", "known_error": "Seventeen donors' levels were 0.19 eV from measured ones on average, but the six deeper than 0.1 eV were 0.4 off and the worst 1.7."}, "notes": ["Charges from +1 to −1 were calculated, in a supercell of 60 atoms whose images lie 10.6 Å apart. There, at one mean-value k-point, away from Γ, VASP relaxed 13 defect structures with PBEsol, and then, with r²SCAN+rVV10, the best at each charge that the defect held. A relaxation stops, often at its first step in the second functional, once it is predicted to gain under 4 meV more in the first or 8 meV in the second, and that gain is counted. One that runs out of steps may have up to 50 meV left. The size correction (after Kumagai and Oba) uses a static permittivity of 6.1 to 9.7 by axis. Of three sites it is on the one that is lowest at a charge of +1, by 0.29 and 0.37 eV in PBEsol. Its other charges were started only there, and on another site its levels may differ.", "VASP then ran DD-RSH-CAM on four of the defect's structures and on the perfect cell, with the atoms held. Those are the states that were stable in r²SCAN or might become so, and the hybrid hasn't tested any other charge. The valence-band top is the perfect cell's highest level, moved by r²SCAN's step from its k-point to the true top, and the gap of 3.3 eV is DD-RSH-CAM's by our DFT code. DD-RSH-CAM's share of exact exchange falls from 100% at short range to 22% at long range, which is the inverse of the crystal's electronic permittivity, and is half way between at 0.4 Å.", "Only the nearest neighbours are listed, so longer bonds may be left out.", "The remaining notes are on the crystal's structure and ground state.", "The gap in r²SCAN+rVV10 is typically 20 to 30% too narrow, by our tests."], "caution": "Some of these results are doubtful; see the notes after them.", "structure": {"cell": {"a": 7.211, "b": 12.312, "c": 6.169, "beta": 105.11}, "sites": [["Rb", "4e", 0.2437, 0.0764, 0.2948], ["B", "4e", 0.1982, 0.7294, 0.1789], ["Se", "4e", 0.0353, 0.6921, 0.8633], ["Se", "4e", 0.2969, 0.5872, 0.3384], ["Se", "4e", 0.4427, 0.6805, 0.6767]], "relaxed_in": "r²SCAN+rVV10", "starting_structure": "a measured one from the Crystallography Open Database"}, "values": {"host_band_gap_eV": 3.28, "stable_charges": [1, -1], "further_charges_may_be_stable": true, "transition_levels": [{"charges": "+1/-1", "above_valence_band_eV": 1.71, "below_conduction_band_eV": 1.57}]}, "ground_state": {"method": "r²SCAN+rVV10", "program": "our DFT code", "energy_above_hull_meV_per_atom": 0, "magnetic_order": "none"}, "notes_on_the_results": {"notes": ["As the Fermi level rises through the gap, the defect's charge goes from +1 to −1. (+1/−1) lies 1.71 eV above the valence-band top and 1.57 eV below the conduction-band bottom. It takes more than one electron at once, but there the charge 0 lies 0.09 eV higher, so near that a negative U isn't shown.", "Counting from the valence-band top, the study from r²SCAN+rVV10's energies, in HSE06's gap of 2.5 eV, has (+1/0) unsettled at 0.82 eV; (0/−1) at 1.35 eV. That puts (0/−1) 1.15 eV below HSE06's conduction-band bottom. That study's energy at a charge of 0 isn't plain r²SCAN's, whose self-interaction tends to spread a carrier. The trapped hole's energy is taken from its orbital, as calculated in the same structure without that carrier.", "At a charge of +1, it has 1 B at 1.87 Å, where Se had 2 B at 2.05 to 2.07 Å (of which 1 B is now 3.08 Å away), and lies 0.4 Å off the site. At a charge of −1, it has 1 B at 1.89 Å, where Se had 2 B at 2.05 to 2.07 Å (of which 1 B is now 3.36 Å away), and lies 0.4 Å off the site, and one Se atom has moved 1.0 Å off its site.", "At a charge of −1, DD-RSH-CAM leaves a force of 1.0 eV/Å, net of any in the perfect cell, on an atom, so that state might gain up to some tenths of an eV by relaxing. With self-interaction taken out, the study in r²SCAN traps a hole 1.35 eV from the valence-band top, at a charge of 0. Methods can differ by half an eV or more on such a carrier, even on one structure."]}, "run_times": {"this_property": ["Our DFT code, r²SCAN DFPT permittivity and Born charges with their ground state (20 atoms, 40 k-points, further k-points of its own for the field's response): 66 s on 16 vCPUs (Intel Xeon).", "Our DFT code, RPA@r²SCAN dielectric matrix at one q-point with its ground state (20 atoms, 2 k-points, 2,205 empty bands, 100 eV screening cutoff): 3.9 min on 16 vCPUs (Intel Xeon).", "Our DFT code, DD-RSH-CAM single point (20 atoms, 18 k-points): 2.1 min on 32 vCPUs (Intel Xeon).", "Our DFT code, DD-RSH-CAM's screened stand-in single point with band energies (20 atoms, 18 k-points, bands at 4 k-points): 5.6 min on 32 vCPUs (Intel Xeon).", "Our DFT code, r²SCAN single point (20 atoms, 18 k-points): 28 s on 4 vCPUs (AMD EPYC).", "Our DFT code, r²SCAN single point (20 atoms, 90 k-points): 13 s on 16 vCPUs (AMD EPYC).", "Our DFT code, r²SCAN single point with band energies, 3 runs (20 atoms, 18 k-points): from 12 s (bands at 24 k-points) to 17 s (bands at 60 k-points) on 16 vCPUs (AMD EPYC), summing to 42 s.", "Our DFT code, r²SCAN single point with band energies (20 atoms, 18 k-points, bands at 12 k-points): 42 s on 4 vCPUs (AMD EPYC).", "Our DFT code, HSE06 single point with band energies (20 atoms, 18 k-points, bands at 4 k-points): 1.8 min on 32 vCPUs (AMD EPYC).", "Our DFT code, r²SCAN single point with band energies (20 atoms, 40 k-points, bands at 4 k-points): 18 s on 4 vCPUs (AMD EPYC).", "Our DFT code, r²SCAN DFPT Γ-point phonons, permittivity and Born charges with their ground state (20 atoms, 40 k-points, further k-points of its own for the field's response): 3.2 min on 16 vCPUs (Intel Xeon).", "pydefect, finite-size charge corrections, 31 runs: 2 to 4 s each on 4 vCPUs (AMD EPYC), summing to 79 s.", "Its runs, timed or not, include those on the perfect crystal, and the semilocal search for the defect's structures."]}}